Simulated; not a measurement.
{"formula": "TlSbS2", "space_group": "P-1", "property": "the electronic and static permittivities, Born charges and optical vibrations at Γ", "method": {"name": "the dielectric response, starting from the crystal as relaxed in HSE06", "program": "our DFT code", "run_in": "HSE06", "by_quantity": ["birefringence: HSE06, of the electrons alone, at long wavelengths; in size", "refractive index: HSE06, of the electrons alone, at long wavelengths"], "in_general": "Perturbation theory gives the electronic permittivity and, except in most magnets, the Born charges. Where it can't take the ground state's functional, another stands in. Harmonic vibrations give the ions' part. Against measurements, r²SCAN's electronic permittivity was typically 5% off (HSE06's 2%), at worst 31% high or 66% low, and the top frequency 3%. Across 120 crystals, r²SCAN's static permittivity was typically 4% off below 20, and 21% above. Our DFT code gives the electrons' response and force constants. A repeat uses VASP. Our own scripts take slopes where runs give only forces or Berry phases, impose symmetry and sum rules, find the modes, and apply Gonze and Lee's formulas.", "caveats": ["Our DFT code calculated the response to a field and the vibrations at Γ by perturbation theory in HSE06, for the relaxed crystal. The force constants come from a coarser k-mesh than usual, and are corrected by the change that r²SCAN shows between the two. The field's k-mesh was a little too coarse. So the response is corrected by two thirds of the change that r²SCAN shows from that mesh to a converged one, since HSE06's electronic permittivity changed by about that share in our tests."]}, "caution": "Some of these results are doubtful; see the notes after them.", "structure": {"cell": {"a": 6.311, "b": 6.581, "c": 11.863, "alpha": 100.88, "beta": 97.26, "gamma": 104.28}, "sites": [["Tl", "2i", 0.0636, 0.3028, 0.1638], ["Tl", "2i", 0.4044, 0.7222, 0.5873], ["Sb", "2i", 0.0975, 0.2003, 0.6566], ["Sb", "2i", 0.4765, 0.7968, 0.0958], ["S", "2i", 0.0832, 0.1798, 0.4059], ["S", "2i", 0.132, 0.1985, 0.8786], ["S", "2i", 0.4875, 0.8208, 0.8652], ["S", "2i", 0.5111, 0.7943, 0.3262]], "relaxed_in": "HSE06", "starting_structure": "a measured one from the Crystallography Open Database"}, "values": {"electronic_permittivity": 7.43, "static_permittivity": null, "refractive_index": 2.726, "birefringence": 0.634, "lowest_optical_vibration_at_Γ_in_cm⁻¹": 19, "highest_vibration_at_Γ_without_the_longitudinal_shift_in_cm⁻¹": 348, "highest_vibration_at_Γ_with_the_longitudinal_shift_in_cm⁻¹": 360}, "notes_on_the_results": {"notes": ["Our DFT code calculated the response to a field and the vibrations at Γ by perturbation theory in HSE06, for the relaxed crystal. The force constants come from a coarser k-mesh than usual, and are corrected by the change that r²SCAN shows between the two. The field's k-mesh was a little too coarse. So the response is corrected by two thirds of the change that r²SCAN shows from that mesh to a converged one, since HSE06's electronic permittivity changed by about that share in our tests. Uncorrected, its mean is 7.30.", "Electronic permittivity ε∞, with the ions held: principal values of 6.07, 6.63 and 9.60, with a mean of 7.43. Well below the gap and above the vibrations, the mean gives a refractive index of 2.726, and the birefringence is 0.634. Light that passes straight through the layers has indices of 2.572 and 3.097, which differ by 0.526.", "Born charges in e, as means over directions, with their range over an element's sites: Tl +2.10 to +2.12, Sb +3.08 to +3.29, S −2.78 to −2.51.", "The static permittivity is too unsure to count as a result. A polar vibration, at 19 cm⁻¹, is too near zero to tell whether the crystal would distort, since for such a vibration a real frequency under 20 cm⁻¹ can't be told from an imaginary one. As calculated, the static permittivity would be principal values of 11.7, 19.1 and 242, with a mean of 91.0. The polar vibrations' mean frequency, weighted by what each adds and taken over inverse squares, is only roughly 23 cm⁻¹.", "Optical vibrations at Γ, without the longitudinal shift, run from 19 to 348 cm⁻¹, and number 45. The lowest one's kinetic energy is 44% Tl, 41% Sb and 16% S, and the highest one's 81% S and 19% Sb. With the field that a long polar wave brings, the highest frequency in any direction is 360 cm⁻¹."], "on_the_method": {"caveats": ["The static permittivity is too unsure to count as a result. A polar vibration, at 19 cm⁻¹, is too near zero to tell whether the crystal would distort, since for such a vibration a real frequency under 20 cm⁻¹ can't be told from an imaginary one."]}}, "run_times": {"this_calculation": ["Our DFT code, HSE06 DFPT Γ-point phonons with their ground state (16 atoms, 12 k-points): 39 min on 32 vCPUs (Intel Xeon).", "Our DFT code, r²SCAN DFPT Γ-point phonons with their ground state, 2 runs (16 atoms): 8.2 min (12 k-points) and 16 min (40 k-points) on 16 vCPUs (Intel Xeon).", "Our DFT code, HSE06 single point (16 atoms, 12 k-points): 97 s on 16 vCPUs (AMD EPYC).", "Our DFT code, HSE06 DFPT permittivity and Born charges with their ground state, 2 runs (16 atoms): 14 min (12 k-points) and 8.1 h (50 k-points) on 32 vCPUs.", "Our DFT code, r²SCAN DFPT permittivity and Born charges with their ground state, 3 runs (16 atoms): from 52 s (12 k-points) to 8.9 min (40 k-points, 256-point k-mesh for the field's response in a reduced basis) on 16 vCPUs, summing to 14 min.", "Together these used 297 vCPU-hours."]}}